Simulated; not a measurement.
{"formula": "TaW2Si6", "space_group": "C222", "property": "optical response and colour of a metal", "method": {"name": "r²SCAN", "program": "dft", "known_error": "In our tests on 21 metals, its reflectance near 633 nm missed the measured one by 4 percentage points in the median, but by 19 to 28 in copper, TiN and AuAl₂, and in an earlier test by 38 in VN."}, "notes": ["The spectrum is that of independent particles, without local fields or spin–orbit coupling. The free electrons' damping isn't calculated, but taken as 0.1 eV. The transitions between bands are smeared by 0.1 eV, and their lifetimes, which would smooth peaks and dips, are left out.", "A reflectance is a flat surface's at normal incidence, and the colour is that of its mirror reflection in daylight. They and ε are means over polarisations. The film is free-standing and has that mean ε, and the sunlight is AM1.5G. The sphere is far smaller than the wavelength, and a value for a range is a mean over photon energy.", "The lowest plasmon is taken as the first energy at which ε₁ rises through zero with an ε₂ under 2, or under 5 if that zero is sharp."], "structure": {"cell": {"a": 4.677, "b": 8.044, "c": 6.538}, "sites": [["Ta", "2a", 0, 0, 0], ["W", "4k", 0.25, 0.25, 0.665], ["Si", "4g", 0, 0.338, 0], ["Si", "8l", 0.2418, 0.4186, 0.3343]], "relaxed_in": "r²SCAN", "starting_structure": "a calculated one from the Alexandria database"}, "values": {"unscreened_plasma_energy_of_free_electrons_eV": 2.97, "least_unscreened_plasma_energy_over_polarisations_eV": 2.21, "polarisation_of_plasmon_and_onset": "along c", "lowest_plasmon_eV": null, "interband_onset_eV": null, "reflectance_percent": {"450 nm": 51, "550 nm": 52, "633 nm": 52, "650 nm": 51}, "permittivity_at_633_nm": {"ε1": 24, "ε2": 21}, "interband_ε2": {"0.5 eV": 19, "0.75 eV": 16, "1 eV": 10, "1.25 eV": 5.9, "1.5 eV": 12, "2 eV": 21, "3 eV": 21, "5 eV": 23}, "colour_CIELAB": {"L*": 77, "a*": -1, "b*": 1, "C*": 1}, "sunlight_absorbed_by_an_opaque_piece_percent": 51, "daylight_through_a_10_nm_film_percent": 16, "width_of_hyperbolic_range_eV": 0.05, "absorption_of_a_small_sphere_in_water_um2_per_um3": {"400 to 700 nm": 6.6, "700 to 1350 nm": 2.4}, "mean_interband_ε2_from_800_to_2500_nm": 12}, "ground_state": {"method": "r²SCAN", "program": "dft", "energy_above_hull_meV_per_atom": 55, "magnetic_order": "none"}, "notes_on_the_results": {"notes": ["The free electrons' plasma energy is 2.97 eV (2.2 along a, 2.3 along b and 4.0 along c). The plasmon is given for light polarised along c, where the crystal conducts best. That polarisation's ε₁ first rises through zero at 0.96 eV, but with an ε₂ of 6.4 that is too damped to count as a plasmon. That polarisation has no plasmon up to 22 eV.", "Up to 8 eV, the mean ε₂ of the transitions between bands has local peaks of 22 at 0.6 eV, 24 at 2.5 eV and 25 at 5.3 eV. For light polarised along c, the ε₂ of the transitions between bands is already over 1 at 0.3 eV, the lowest energy that is looked at, so no onset is given.", "Between 0.5 and 5 eV, a small sphere of it in water absorbs with its most prominent peak at 0.93 eV, where its cross-section for each volume is 5.9 μm² per μm³ and ε is −2.3 + 7.0i for the polarisation that absorbs most. By 5 eV that cross-section has risen further, to 21. The sphere's plasmon needs ε₁ near −3.5 and a small ε₂.", "From 0.77 eV to 0.82 eV the crystal is hyperbolic: ε₁ is negative for one polarisation and positive for another, and in both larger in size than ε₂. The loss matters least at 0.80 eV, where ε is 19 + 15i along a, 18 + 16i along b and −15 + 14i along c. Its lower end is set by the negative ε₁, and just beyond it ε is −18 + 18i along c. Its upper end is set by the negative ε₁, and just beyond it ε is −12 + 12i along c."]}, "run_times": {"this_property": ["r²SCAN single point with independent-particle optics (9 atoms, 480 k-points, 240-point k-mesh for the optics, 87 bands, k·p interpolation between the k-points): 74 s on 4 vCPUs (AMD EPYC)."]}}